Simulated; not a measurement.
{"formula": "Mg2ZnN2", "space_group": "C2/m", "property": "Seebeck coefficient against doping and temperature", "of": {"carriers": "electrons"}, "method": {"name": "Boltzmann equation at a constant relaxation time, on r²SCAN's bands with spin–orbit coupling", "program": "The DFT code and BoltzTraP2 26.3.1", "known_error": "In our only tests with gaps over 1 eV in r²SCAN, on three oxides and TiCoSb, whose gaps reach 2.2 eV, it fell short of all 14 measured coefficients, typically by a third."}, "notes": ["BoltzTraP2 interpolated the bands from 451 k-points that symmetry leaves distinct, and misses further points near the edges by about 1 meV.", "Each mass is that of one parabolic band with as many electrons and the same conductivity or Seebeck coefficient. Those are of the electrons alone, and count the undoped crystal's own among them.", "The values without an axis are for grains of all orientations side by side. In so low a symmetry the axes are the conductivity's principal ones, which are found anew at each doping and temperature.", "While one sign of carrier conducts, the coefficient depends on how the relaxation time changes with energy, and not on its length. The second set of values has scattering in proportion to the density of states, which in doped crystals missed measurements by more, nearly always falling short, and sometimes had the wrong sign.", "The highest power factor is sought among the dopings of 10¹⁷ to 10²¹ per cm³ that give the coefficient the carriers' own sign, and leave the Fermi level within 0.5 eV of the gap.", "Doping only moves the Fermi level in the static crystal's bands, which is crude at 10²¹ per cm³. Phonon drag and polarons are left out, and whether the crystal can be so doped or so heated isn't calculated."], "caution": "Some of these results are doubtful; see the notes after them.", "values": {"net_doping_per_cm3": [1e+18, 1e+19, 1e+20, 1e+21], "seebeck_coefficient_microvolt_per_K": {"300 K": [-303, -129, -35, null], "600 K": [-395, -206, -70, null], "900 K": [-440, -259, -102, null]}, "seebeck_coefficient_with_scattering_by_density_of_states_microvolt_per_K": {"300 K": [-252, -89, -15, null], "600 K": [-340, -155, -32, null], "900 K": [-387, -201, -53, null]}, "seebeck_coefficient_by_axis_microvolt_per_K": {"best conducting": {"300 K": [-304, -129, -36, null], "600 K": [-396, -208, -71, null], "900 K": [-441, -260, -104, null]}, "second": {"300 K": [-301, -126, -33, null], "600 K": [-391, -202, -65, null], "900 K": [-433, -253, -95, null]}, "third": {"300 K": [-305, -130, -37, null], "600 K": [-398, -209, -72, null], "900 K": [-448, -262, -105, null]}}, "conductivity_over_relaxation_time_1e18_per_ohm_m_s": {"300 K": [0.12, 1.2, 9.4, null], "600 K": [0.11, 1.1, 9.2, null], "900 K": [0.11, 1.0, 8.9, null]}, "conductivity_over_relaxation_time_by_axis_1e18_per_ohm_m_s": {"best conducting": {"300 K": [0.15, 1.5, 12, null], "600 K": [0.14, 1.4, 12, null], "900 K": [0.14, 1.3, 12, null]}, "second": {"300 K": [0.12, 1.1, 8.3, null], "600 K": [0.11, 1.0, 8.0, null], "900 K": [0.1, 0.94, 7.7, null]}, "third": {"300 K": [0.095, 0.93, 7.9, null], "600 K": [0.09, 0.89, 7.7, null], "900 K": [0.091, 0.84, 7.5, null]}}, "undoped_seebeck_coefficient_microvolt_per_K": {"600 K": -685, "900 K": -462}, "undoped_seebeck_coefficient_with_scattering_by_density_of_states_microvolt_per_K": {"600 K": -801, "900 K": -511}, "undoped_seebeck_coefficient_by_axis_microvolt_per_K": {"best conducting": {"600 K": -654, "900 K": -442}, "second": {"600 K": -652, "900 K": -436}, "third": {"600 K": -778, "900 K": -526}}, "undoped_conductivity_over_relaxation_time_1e18_per_ohm_m_s": {"600 K": 0.00057, "900 K": 0.028}, "undoped_conductivity_over_relaxation_time_by_axis_1e18_per_ohm_m_s": {"best conducting": {"600 K": 0.00072, "900 K": 0.036}, "second": {"600 K": 0.00054, "900 K": 0.026}, "third": {"600 K": 0.00043, "900 K": 0.022}}, "undoped_carriers_of_each_sign_per_cm3": {"600 K": 4600000000000000.0, "900 K": 2.5e+17}, "fermi_level_above_the_conduction_band_bottom_eV": {"300 K": [-0.02, 0.06, 0.3, null], "600 K": [-0.11, 0.03, 0.29, null], "900 K": [-0.21, -0.02, 0.27, null]}, "conductivity_mass_in_electron_masses": {"300 K": [0.23, 0.24, 0.3, null], "600 K": [0.25, 0.26, 0.31, null], "900 K": [0.27, 0.27, 0.32, null]}, "seebeck_mass_in_electron_masses": {"300 K": [0.23, 0.23, 0.25, null], "600 K": [0.23, 0.24, 0.26, null], "900 K": [0.24, 0.24, 0.26, null]}, "highest_power_factor_over_relaxation_time_1e10_W_per_m_K2_s": {"300 K": 1.9, "600 K": 5.3, "900 K": 9.6}, "doping_at_that_power_factor_per_cm3": {"300 K": 9e+18, "600 K": 3e+19, "900 K": 6e+19}, "seebeck_coefficient_at_that_power_factor_microvolt_per_K": {"300 K": -134, "600 K": -134, "900 K": -134}, "gap_of_these_bands_eV": 1.06}, "structure": {"cell": {"a": 11.135, "b": 3.872, "c": 7.379, "beta": 123.53}, "sites": [["Mg", "4i", 0.0535, 0, 0.2299], ["Mg", "4i", 0.3368, 0, 0.999], ["Zn", "4i", 0.3595, 0, 0.3826], ["N", "4i", 0.18, 0, 0.0995], ["N", "4i", 0.476, 0, 0.6911]], "relaxed_in": "r²SCAN", "starting_structure": "a calculated one from the Alexandria database"}, "ground_state": {"method": "r²SCAN", "program": "dft", "energy_above_hull_meV_per_atom": 67, "magnetic_order": "none"}, "notes_on_the_results": {"notes": ["The undoped crystal's own electrons and holes change the coefficient by 10 μV/K or more up to 10¹⁸ per cm³ at 900 K, and the second set's often at heavier doping and lower temperature too. Those values hang on the gap, and on giving electrons and holes the same relaxation time. r²SCAN usually makes a gap too narrow. HSE06 gives these bands a gap of 1.71 eV.", "The bands have a gap of 1.06 eV, against a gap of 1.06 eV without spin–orbit coupling.", "Within 0.3 eV of their bottom, the conduction bands have minima at Γ (one valley).", "The undoped values hang on the gap, and the coefficient above all on the assumption that electrons and holes have the same relaxation time. At 600 K they hold only for a perfect crystal, since a real one's defects can outnumber so few carriers. At 600 K the coefficient can be tens of μV/K off, since the sums count no state over 18 kT from the Fermi level. At 300 K the gap is too wide for the sums to give them.", "A null Seebeck coefficient at one doping is where the Fermi level would lie over 0.5 eV beyond the gap, which wasn't calculated.", "The remaining notes are on the crystal's structure and ground state.", "The crystal lies 67 meV per atom above another structure of this formula, one from our own calculations in space group I4/mmm.", "At its size, the gap in r²SCAN is typically 20 to 40% too narrow, by our tests, and can be under half the real one."]}, "run_times": {"this_property": ["r²SCAN+SOC single point with band energies, 4 runs (10 atoms, 72 k-points): from 8 s (bands at 5 k-points) to 24 s (bands at 301 k-points) on 16 vCPUs (AMD EPYC), summing to 58 s.", "BoltzTraP2, band interpolation and Boltzmann transport (10 atoms, 5 bands, 451 irreducible k-points): 28 s on 4 vCPUs (AMD EPYC).", "BoltzTraP2, band interpolation and search for valleys (10 atoms, 5 bands, 451 irreducible k-points): 22 s on 4 vCPUs (AMD EPYC).", "Together these used 19 vCPU-minutes."]}}